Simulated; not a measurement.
{"formula": "Ca3MgO4", "space_group": "Pmmm", "property": "Bader charges", "method": {"name": "r²SCAN, with Bader's analysis of the density", "program": "our DFT code", "known_error": "In our tests on over 100 crystals, our DFT code's and VASP's mean charges of an element differed by 0.01 e in the median, and by about 0.3 e at most, in perchlorates, where our DFT code's match a calculation with all the electrons."}, "notes": ["Sites are numbered by element in the order of the structure's list, and are given only where an element's atoms differ by 0.05 e or more.", "A Bader charge is not an oxidation state: in a salt it's usually smaller, and in an alloy it also counts how the atoms share the space.", "Our own script averages the atoms' charges, and gives any maximum of the density on a bond between two like atoms of a non-metal or metalloid to those atoms.", "The remaining notes are on the crystal's structure and ground state.", "The gap in r²SCAN is typically 20 to 30% too narrow, by our tests."], "values": {"mean_charges_e": {"Ca": 1.51, "Mg": 1.74, "O": -1.57}, "charges_of_unlike_sites_e": {"O1": -1.51, "O2": -1.57, "O3": -1.6}, "mean_basin_volumes_Å3": {"Ca": 11.2, "Mg": 5.3, "O": 15.8}}, "structure": {"cell": {"a": 3.284, "b": 4.7, "c": 6.607}, "sites": [["Ca", "1a", 0, 0, 0], ["Ca", "2t", 0.5, 0.5, 0.2577], ["Mg", "1c", 0, 0, 0.5], ["O", "1e", 0, 0.5, 0], ["O", "1g", 0, 0.5, 0.5], ["O", "2s", 0.5, 0, 0.2707]], "relaxed_in": "r²SCAN", "starting_structure": "a calculated one from the Open Quantum Materials Database"}, "ground_state": {"method": "r²SCAN", "program": "our DFT code", "energy_above_hull_meV_per_atom": 85, "magnetic_order": "none"}, "run_times": {"this_property": ["Our DFT code, r²SCAN single point with Bader charges (8 atoms, 360 k-points): 10 s on 4 vCPUs (AMD EPYC)."]}}